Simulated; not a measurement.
{"formula": "La2Cu", "space_group": "I4/mmm", "property": "electric field gradients and quadrupole couplings", "method": {"name": "r²SCAN", "program": "dft", "known_error": "These runs use the DFT code's usual PAW data, as the ground state did."}, "notes": ["The gradients are for atoms at rest. Vzz is the tensor's principal value of largest size. A coupling is the size of eQVzz/h, for the isotope's tabulated quadrupole moment Q (Stone, IAEA, INDC(NDS)-0833, 2021).", "The gradients are those of the magnetic state, whose order, uneven filling of the orbitals or slight distortion can give a site a gradient or an asymmetry that the structure's symmetry forbids. Where it makes a site's atoms differ, the largest is given. An NQR line leaves out the hyperfine field of that order, which would split it.", "The remaining notes are on the crystal's structure and ground state.", "r²SCAN can give a metal moments that are too large, or that the real one lacks, and can choose the wrong order."], "caution": "Some of these results are doubtful; see the notes after them.", "values": {"sites": {"La": {"Vzz_1e21_V_per_m2": 3.69, "asymmetry": 0.0, "isotope": "139La", "quadrupole_coupling_size_MHz": 18.4, "highest_NQR_line_MHz": 3.94}, "Cu": {"Vzz_1e21_V_per_m2": -1.29, "asymmetry": 0.0, "Vzz_axis": "along c", "isotope": "63Cu", "quadrupole_coupling_size_MHz": 6.86, "highest_NQR_line_MHz": 3.43}}}, "structure": {"cell": {"a": 3.716, "c": 12.585}, "sites": [["La", "4e", 0, 0, 0.3623], ["Cu", "2a", 0, 0, 0]], "relaxed_in": "r²SCAN", "starting_structure": "a calculated one from the Alexandria database"}, "ground_state": {"method": "r²SCAN", "program": "dft", "energy_above_hull_meV_per_atom": null, "magnetic_order": "ferromagnetic"}, "notes_on_the_results": {"notes": ["By Löwdin's projections in the DFT code, Cu's d orbitals hold 9.69 electrons, and dxy + dx²−y² − (dxz + dyz)/2 − dz² is −0.01, with z along the axis of Vzz. These counts move charge from anions to cations, so they compare only between sites with like neighbours, and to about 0.03 electron. A positive imbalance makes Vzz more positive, but uneven p orbitals, which aren't counted, often outweigh it.", "At La, a coarser mesh of k-points may change the gradient by up to a quarter, or by 0.04 × 10²¹ V/m² where it is small.", "The remaining notes are on the crystal's structure and ground state.", "The crystal's relaxation began in space group C2/m with 6 atoms in the primitive cell, and ended within 0.03 Å of the higher symmetry of space group I4/mmm.", "We don't give the energy above the hull, which is in doubt."]}, "run_times": {"this_property": ["r²SCAN single point with electric field gradients (6 atoms, 2,304 k-points, spin-polarised): 2.1 min on 16 vCPUs (Intel Xeon).", "r²SCAN single point with electric field gradients on a coarser k-mesh as a check (6 atoms, 1,125 k-points, spin-polarised): 59 s on 16 vCPUs (Intel Xeon).", "r²SCAN single point, 2 runs (6 atoms, 525 k-points, spin-polarised): 29 to 60 s each on 16 vCPUs (AMD EPYC).", "Together these used 73 vCPU-minutes."]}}